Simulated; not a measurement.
{"formula": "Ba5Al5Sn", "space_group": "P-6m2", "property": "surface energy and work function", "of": {"face": "(0 0 0 1)", "terminations": ["half a plane of Ba, with BaAl at 1.42 Å beneath it as cut", "half a plane of Ba, with BaSn at 2.26 Å beneath it as cut"]}, "method": {"name": "r²SCAN on a slab", "program": "dft", "known_error": "In our r²SCAN tests, work functions were 0.2 eV too low on average and up to 0.7 (37 faces of 16 crystals), and five elements' mean surface energies within 21% of measurement; compounds' are untested."}, "notes": ["The surface stress is rough: in our test on one face of a metal, it went from 0.8 to 1.9 N/m with the mesh and the thickness.", "The cut leaves half of one plane on each side, and a face that ends in a whole plane can have very different values.", "The slab's two sides differ, so its energy and stress are their means, and any pair of numbers is in the order of the terminations.", "The slab is bare and stoichiometric. A learned potential (PET-OMat) chose its cut and starting positions, from which r²SCAN relaxed it, with its middle held. A reconstruction may have been missed, and no other thickness was tried.", "The values leave out spin–orbit coupling."], "values": {"mean_surface_energy_J_per_m2": 0.51, "work_function_eV": [2.42, 2.1], "mean_tensile_surface_stress_averaged_over_directions_N_per_m": 0.6, "outer_atoms_move_out_from_slab_middle_A": [{"Ba": -0.33}, {"Ba": -0.51}]}, "structure": {"cell": {"a": 6.062, "c": 11.252}, "sites": [["Ba", "1a", 0, 0, 0], ["Ba", "2h", "1/3", "2/3", 0.3277], ["Ba", "2i", "2/3", "1/3", 0.2006], ["Al", "2g", 0, 0, 0.3256], ["Al", "3k", 0.8221, 0.1779, 0.5], ["Sn", "1c", "1/3", "2/3", 0]], "relaxed_in": "r²SCAN", "starting_structure": "a calculated one from the Materials Project", "slab": {"atoms": 22, "thickness_A": 11.3, "surface_cell": {"a": 6.06, "b": 10.5, "gamma": 90.0}}}, "ground_state": {"method": "r²SCAN", "program": "dft", "energy_above_hull_meV_per_atom": 0, "magnetic_order": "none"}, "notes_on_the_results": {"notes": ["The cut breaks 12.6 Ba–Al (3.66 to 3.77 Å), 11.0 Ba–Ba (3.78 to 4.52 Å) and 7.9 Ba–Sn (3.69 to 4.16 Å) bonds per nm², for the two new faces together.", "Another cut of this face gives 0.5 J/m², as the mean of its two sides."]}, "run_times": {"this_property": ["The learned potential PET-OMat, first guess at the structure, which DFT may not use (11 atoms): 12 s on 4 vCPUs (AMD EPYC).", "The learned potential PET-OMat, screening and relaxations of candidate slabs, 3 runs (at most 112 atoms): from 68 s (1 face) to 5.0 min (12 faces) on 16 vCPUs (AMD EPYC), summing to 7.3 min.", "r²SCAN relaxation in a fixed cell, 6 runs (cell with vacuum): from 12 s (11 atoms, 36 k-points, 5 steps) to 89 s (33 atoms, 18 k-points, 5 steps) on 16 vCPUs (AMD EPYC), summing to 5.4 min.", "r²SCAN single point, 2 runs (11 atoms): 26 s (81 k-points, cell with vacuum) and 33 s (486 k-points) on 4 vCPUs (AMD EPYC).", "r²SCAN single point, 8 runs: from 18 s (22 atoms, 45 k-points, cell with vacuum) to 1.9 min (33 atoms, 45 k-points, cell with vacuum) on 16 vCPUs (AMD EPYC), summing to 7.4 min.", "Together these used 5.4 vCPU-hours.", "These runs were for 6 cuts of its faces together."]}}